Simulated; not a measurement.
{"formula": "Na3POS3", "space_group": "Cmc2_1", "property": "Raman spectrum", "method": {"name": "harmonic modes at Γ, from force constants, Born charges and Raman tensors by perturbation theory in r²SCAN, with Placzek's formula for a powder's areas at 532 nm and 300 K, off resonance", "program": "The DFT code, with our own scripts for the modes, their symmetries and their areas", "known_error": "In our tests on 40 insulators, half of 110 measured Raman lines were met within 1.4%, and nine in ten within 7%; the line of largest area was the one that is measured strongest in 8 of 10 crystals (whose spectra we took from memory), and no efficiency was set against a measured one."}, "notes": ["Strongest means of largest area. Widths aren't calculated, and a narrow line may stand taller.", "Only a few kinds of bond are examined in naming a mode's motion, so it may also stretch others.", "Stability away from Γ wasn't calculated.", "The remaining notes are on the crystal's structure and ground state.", "The gap in r²SCAN is typically 20 to 30% too narrow, by our tests."], "values": {"lines_allowed_by_symmetry": 45, "strongest_line_cm-1": 468, "strongest_line_percent_of_area": 27, "strongest_line_efficiency_1e-9_per_cm_per_sr": 160, "total_efficiency_1e-9_per_cm_per_sr": 590, "lines": [{"frequency_cm-1": 54, "symmetry": "A2", "area_percent_of_strongest": 1, "kinetic_energy_and_motion": "Na 74%, S 26%"}, {"frequency_cm-1": 62, "symmetry": "A1", "area_percent_of_strongest": 19, "kinetic_energy_and_motion": "Na 49%, S 47%"}, {"frequency_cm-1": 73, "symmetry": "B1", "area_percent_of_strongest": 12, "kinetic_energy_and_motion": "Na 75%, S 24%"}, {"frequency_cm-1": 73, "symmetry": "A2", "area_percent_of_strongest": 2, "kinetic_energy_and_motion": "S 53%, Na 42%"}, {"frequency_cm-1": 83, "symmetry": "B2", "area_percent_of_strongest": 23, "kinetic_energy_and_motion": "Na 49%, S 45%"}, {"frequency_cm-1": 94, "symmetry": "B2", "area_percent_of_strongest": 1, "kinetic_energy_and_motion": "S 45%, Na 33%; shifts POS₃ groups"}, {"frequency_cm-1": 99, "symmetry": "B1", "area_percent_of_strongest": 6, "kinetic_energy_and_motion": "Na 50%, S 49%"}, {"frequency_cm-1": 107, "symmetry": "A2", "area_percent_of_strongest": "<1", "kinetic_energy_and_motion": "Na 55%, S 43%"}, {"frequency_cm-1": 113, "symmetry": "A1", "area_percent_of_strongest": 2, "kinetic_energy_and_motion": "S 41%, Na 27%, P 19%; shifts POS₃ groups"}, {"frequency_cm-1": 116, "symmetry": "B1", "area_percent_of_strongest": 12, "kinetic_energy_and_motion": "Na 57%, S 39%"}, {"frequency_cm-1": 123, "symmetry": "A2", "area_percent_of_strongest": 6, "kinetic_energy_and_motion": "Na 53%, S 21%, P 16%"}, {"frequency_cm-1": 131, "symmetry": "B2", "area_percent_of_strongest": 2, "kinetic_energy_and_motion": "Na 84%"}, {"frequency_cm-1": 134, "symmetry": "A1", "area_percent_of_strongest": "<1", "kinetic_energy_and_motion": "Na 87%"}, {"frequency_cm-1": 152, "symmetry": "B1", "area_percent_of_strongest": 1, "kinetic_energy_and_motion": "Na 62%, S 37%"}, {"frequency_cm-1": 158, "symmetry": "B2", "area_percent_of_strongest": 3, "kinetic_energy_and_motion": "Na 66%, S 24%"}, {"frequency_cm-1": 158, "symmetry": "A1", "area_percent_of_strongest": 4, "kinetic_energy_and_motion": "Na 75%, S 16%"}, {"frequency_cm-1": 162, "symmetry": "A2", "area_percent_of_strongest": "<1", "kinetic_energy_and_motion": "S 51%, Na 46%"}, {"frequency_cm-1": 164, "symmetry": "B1", "area_percent_of_strongest": 17, "kinetic_energy_and_motion": "Na 48%, S 44%"}, {"frequency_cm-1": 164, "symmetry": "A1", "area_percent_of_strongest": 4, "kinetic_energy_and_motion": "Na 56%, S 38%"}, {"frequency_cm-1": 164, "symmetry": "A2", "area_percent_of_strongest": "<1", "kinetic_energy_and_motion": "Na 69%, S 19%"}, {"frequency_cm-1": 169, "symmetry": "B2", "area_percent_of_strongest": 12, "kinetic_energy_and_motion": "Na 58%, S 33%"}, {"frequency_cm-1": 180, "symmetry": "A2", "area_percent_of_strongest": 7, "kinetic_energy_and_motion": "S 77%, Na 20%"}, {"frequency_cm-1": 188, "symmetry": "B2", "area_percent_of_strongest": 7, "kinetic_energy_and_motion": "S 51%, Na 45%"}, {"frequency_cm-1": 190, "symmetry": "A1", "area_percent_of_strongest": 4, "kinetic_energy_and_motion": "S 50%, Na 48%"}, {"frequency_cm-1": 228, "symmetry": "A1", "area_percent_of_strongest": 5, "kinetic_energy_and_motion": "Na 64%, S 31%"}, {"frequency_cm-1": 232, "symmetry": "B1", "area_percent_of_strongest": 5, "kinetic_energy_and_motion": "Na 62%, S 34%"}, {"frequency_cm-1": 237, "symmetry": "B2", "area_percent_of_strongest": "<1", "kinetic_energy_and_motion": "Na 62%, S 31%"}, {"frequency_cm-1": 246, "symmetry": "B1", "area_percent_of_strongest": "<1", "kinetic_energy_and_motion": "S 76%; bends POS₃ groups"}, {"frequency_cm-1": 248, "symmetry": "A1", "area_percent_of_strongest": 8, "kinetic_energy_and_motion": "S 49%, Na 42%"}, {"frequency_cm-1": 253, "symmetry": "B2", "area_percent_of_strongest": 2, "kinetic_energy_and_motion": "Na 60%, S 33%"}, {"frequency_cm-1": 273, "symmetry": "A2", "area_percent_of_strongest": 6, "kinetic_energy_and_motion": "S 58%, Na 34%; bends POS₃ groups"}, {"frequency_cm-1": 297, "symmetry": "B2", "area_percent_of_strongest": "<1", "kinetic_energy_and_motion": "S 60%, P 24%; bends POS₃ groups"}, {"frequency_cm-1": 304, "symmetry": "A1", "area_percent_of_strongest": 28, "kinetic_energy_and_motion": "S 53%, P 23%; bends POS₃ groups"}, {"frequency_cm-1": 396, "symmetry": "B2", "area_percent_of_strongest": 4, "kinetic_energy_and_motion": "O 63%, S 32%; bends POS₃ groups"}, {"frequency_cm-1": 397, "symmetry": "A1", "area_percent_of_strongest": 12, "kinetic_energy_and_motion": "O 64%, S 30%; bends POS₃ groups"}, {"frequency_cm-1": 418, "symmetry": "A2", "area_percent_of_strongest": 1, "kinetic_energy_and_motion": "O 69%, S 25%; bends POS₃ groups"}, {"frequency_cm-1": 422, "symmetry": "B1", "area_percent_of_strongest": 5, "kinetic_energy_and_motion": "O 70%, S 24%; bends POS₃ groups"}, {"frequency_cm-1": 467, "symmetry": "B2", "area_percent_of_strongest": 26, "kinetic_energy_and_motion": "S 64%, P 23%; stretches P–S symmetrically"}, {"frequency_cm-1": 468, "symmetry": "A1", "area_percent_of_strongest": 100, "kinetic_energy_and_motion": "S 66%, P 20%; stretches P–S symmetrically"}, {"frequency_cm-1": 535, "symmetry": "B2", "area_percent_of_strongest": 1, "kinetic_energy_and_motion": "P 67%, S 26%; stretches P–S antisymmetrically"}, {"frequency_cm-1": 538, "symmetry": "A1", "area_percent_of_strongest": 6, "kinetic_energy_and_motion": "P 67%, S 27%; stretches P–S antisymmetrically"}, {"frequency_cm-1": 575, "symmetry": "A2", "area_percent_of_strongest": 7, "kinetic_energy_and_motion": "P 68%, S 26%; stretches P–S antisymmetrically"}, {"frequency_cm-1": 576, "symmetry": "B1", "area_percent_of_strongest": "<1", "kinetic_energy_and_motion": "P 68%, S 28%; stretches P–S antisymmetrically"}, {"frequency_cm-1": 1034, "symmetry": "A1", "area_percent_of_strongest": 5, "kinetic_energy_and_motion": "O 65%, P 35%; stretches P–O"}, {"frequency_cm-1": 1043, "symmetry": "B2", "area_percent_of_strongest": "<1", "kinetic_energy_and_motion": "O 64%, P 36%; stretches P–O"}], "optical_modes_by_where_symmetry_allows_them": {"Raman": "10A2", "Raman and infrared": "13A1 + 9B1 + 13B2"}, "mean_electronic_permittivity": 3.3}, "structure": {"cell": {"a": 9.51, "b": 11.568, "c": 5.89}, "sites": [["Na", "4a", 0, 0.1293, 0], ["Na", "8b", 0.202, 0.3825, 0.0459], ["P", "4a", 0, 0.2942, 0.4355], ["O", "4a", 0, 0.3033, 0.1765], ["S", "4a", 0, 0.1199, 0.5208], ["S", "8b", 0.1792, 0.3674, 0.5626]], "relaxed_in": "r²SCAN", "starting_structure": "a measured one from the Crystallography Open Database"}, "ground_state": {"method": "r²SCAN", "program": "dft", "energy_above_hull_meV_per_atom": 0, "magnetic_order": "none"}, "notes_on_the_results": {"notes": ["A spectrum might not resolve the strongest and the line at 467.4 cm⁻¹. As one line, they would have an efficiency of 202 × 10⁻⁹ per cm and steradian, but only vibrations that symmetry makes equal count as one line here.", "In the vibration at 468 cm⁻¹, with the largest move of an atom taken as 0.1 Å, the first-order changes of length include +0.12 to +0.13 Å for P–S (2.04 to 2.08 Å long), −0.08 to −0.04 Å for Na–O (2.26 to 2.27 Å long) and −0.07 to +0.04 Å for Na–S (2.82 to 3.11 Å long, and changing most at 3.07).", "For the three strongest lines, the sites with at least 15% of the kinetic energy are: S2 (48%), P (20%) and S1 (18%) in the A1 line at 468 cm⁻¹; S2 (33%), P (23%) and S1 (20%) in the A1 line at 304 cm⁻¹; S2 (38%), S1 (26%) and P (23%) in the B2 line at 467 cm⁻¹. An element's sites are numbered in the structure's order.", "Polar modes are given at their transverse frequencies, with only the Raman area that is scattered within about 15 cm⁻¹ of those. Their longitudinal and oblique waves scatter at other frequencies, up to 1058 cm⁻¹, and are left out of the lines, the total and the shares."]}, "run_times": {"this_property": ["r²SCAN DFPT Γ-point phonons, permittivity and Born charges with their ground state (16 atoms, 32 k-points, further k-points of its own for the field's response): 33 s on 16 vCPUs (AMD EPYC).", "r²SCAN DFPT Raman tensors and χ⁽²⁾ with their ground state (16 atoms, 3×3×3 k-mesh, 96-point k-mesh for the density and further k-points of its own for the field's response): 71 s on 16 vCPUs (Intel Xeon).", "Together these used 28 vCPU-minutes."]}}